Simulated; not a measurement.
{"formula": "Ba3Cr2O6", "space_group": "R-3c", "property": "magnetic ordering temperature, exchange couplings and magnons", "method": {"name": "r²SCAN linear response, with a classical Monte Carlo", "program": "The DFT code and UppASD 6.0.2", "known_error": "On insulators it came within a fifth of the measured ordering temperature for 10 of 16 in our first test, but within a quarter for only 3 of 11 in a second, where it gave 0.5 to 5 times the measured one."}, "notes": ["These values belong to the calculated collinear order, which may well not be the real one, and another order would have others.", "The spins are turned slightly, with all the electrons free to relax, and the energy is mapped on E = −Σ J e·e over pairs of unit vectors, so a positive J favours parallel spins.", "The response is on a k-mesh of 80 points, with 232 empty bands and a smearing of 0.05 eV.", "The response leaves out the U with which the crystal was relaxed.", "The model leaves out anisotropy, which can hold a collinear order against a small gain.", "The Curie–Weiss temperature is much rougher than an ordering temperature, and can have the wrong sign where couplings compete.", "A coupling's neighbours are the number of such pairs that an atom of its first site has, on average.", "With the same couplings, quantum spins S would have mean-field and Curie–Weiss temperatures (S + 1)/S times as large as these classical ones.", "For Cr, Mn, Fe and Ni, r²SCAN's couplings are about 1.1 to 1.7 times too strong (judging by Alaei et al., arXiv:2504.15764). Classical spins order too low, which partly hides that in the temperature.", "An element's sites are numbered as they come in the structure.", "The remaining notes are on the crystal's structure and ground state.", "In our tests on oxides, the gap in r²SCAN with a U missed measured ones by 0.5 eV on average, and was about as often too wide as too narrow.", "r²SCAN+U can choose the wrong magnetic order, or give one to a crystal that really has none."], "caution": "Some of these results are doubtful; see the notes after them.", "structure": {"cell": {"a": 10.179, "c": 10.856}, "sites": [["Ba", "18e", 0.3667, 0, 0.25], ["Cr", "6a", 0, 0, 0.25], ["Cr", "6b", 0, 0, 0], ["O", "36f", 0.0297, 0.1625, 0.3798]], "relaxed_in": "r²SCAN+U (U = 1 eV on Cr)", "starting_structure": "a guess, made by putting other elements into another crystal's structure, and relaxing or resizing it with learned potentials"}, "values": {"curie_temperature_K": null, "mean_field_temperature_K": null, "curie_weiss_temperature_K": -263, "model_keeps_the_order": false, "magnon_bandwidth_meV": null, "mean_spins_with_what_they_induce_μB": {"Cr1": 2.89, "Cr2": 2.89}, "chief_couplings": [{"pair": "Cr1–Cr2", "distance_Å": 2.71, "neighbours": 2, "spins": "opposed", "J_meV": -34.6}, {"pair": "Cr1–Cr1", "distance_Å": 5.43, "neighbours": 2, "spins": "parallel", "J_meV": 1.6}, {"pair": "Cr1–Cr1", "distance_Å": 6.9, "neighbours": 6, "spins": "parallel", "J_meV": -0.17}, {"pair": "Cr2–Cr2", "distance_Å": 5.43, "neighbours": 2, "spins": "parallel", "J_meV": 1.2}]}, "ground_state": {"method": "r²SCAN+U", "program": "dft", "energy_above_hull_meV_per_atom": 0, "magnetic_order": "ferrimagnetic"}, "notes_on_the_results": {"notes": ["In this calculation it is an insulator.", "All of one atom's couplings add up to: Cr1 +71.7, Cr2 +70.4 meV. In such a sum each counts as positive where it favours this order. The model fades them out between 7 and 14 Å, and each sum is of the faded ones, though the chief couplings are given whole. In the model, parallel spins lie 70 meV per spin above this order, with the structure held.", "Cooled in UppASD, the model ends in a spiral or canted state, 0.74 meV per spin below this order. That gain is 2.0% of the cooled state's energy. In that state the Cr1–Cr1 pairs at 6.90 Å that are parallel in this order have a mean cosine of −0.50, and the Cr2–Cr2 pairs at 6.90 Å that are parallel in this order have a mean cosine of −0.50.", "In a classical Monte Carlo (UppASD) the cooled state orders at 35 K, against 281 K in mean field. Since that state isn't the collinear order that was calculated, neither of its temperatures is given as a value. Its couplings of over a twentieth of the strongest join the spins only into chains. The Monte Carlo's figure then rests on what little holds the order together, and on the shape of the sample that was simulated, so it isn't given as a value. Whether and where the real crystal orders would also depend on quantum fluctuations and on the anisotropy, which is left out."]}, "run_times": {"this_property": ["r²SCAN single point (22 atoms, 54 k-points, spin-polarised, light settings): 21 s on 4 vCPUs (AMD EPYC).", "r²SCAN single point with exchange couplings (22 atoms, 80 k-points, spin-polarised): 3.5 min on 16 vCPUs (AMD EPYC).", "UppASD, classical Heisenberg Monte Carlo temperature scan with the model's ground state (4 spins and 296 couplings per cell, supercells of some thousands of spins): 19 s on 16 vCPUs (AMD EPYC).", "Together these used 62 vCPU-minutes."]}}